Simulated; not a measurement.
{"material": "amorphous Zn₄₇Si₂₁Sn₁₇W₁₅ oxide", "family": "amorphous oxide semiconductors", "design": {"base": "Zn", "second": "W", "second_percent": 15, "third": "Si", "third_percent": 21, "fourth": "Sn", "fourth_percent": 17}, "nominal_atomic_percent": {"O": 62.69, "Si": 7.84, "Sn": 6.34, "W": 5.6, "Zn": 17.54}, "method": "One cell of this glass, which learned potentials quenched from the melt and DFT then relaxed. One cell's values scatter about the glass's. Springs kept the hot anions from pairing. So fast a quench leaves more disorder than a real glass has, and the composition may really crystallise or unmix. VASP then calculated the cells in r²SCAN+rVV10 at one k-point, without spin. A cell counts as relaxed if no force is over 0.15 eV/Å. A learned potential proposes how the ions follow a strain or a field, and directions in which it slides are pinned. That can leave one cell's modulus a fifth too high. The moduli are Voigt's averages, an upper bound. Neighbours are counted within 1.32 times the cation's usual distance to its three nearest anions, and their means are over the cations. The mean bond length averages each kind of bond's median. The formation energy is from the elements' crystals and molecules, whose runs had their own cutoff and k-meshes, with no correction. The electrons' responses are plain r²SCAN's. The spectrum is of independent electrons on a finer mesh, with the empty bands raised by HSE06's shift. Tauc's line is fitted where α is 30,000 to 200,000 per cm, and no gap is given where it ends well below the cells' lowest transitions. The index is at 633 nm, from ε∞ in a finite field, with that spectrum's dispersion.", "check_against_measurements": {"summary": "Against measurements on dense films and bulk glasses of oxides and oxynitrides, this method's mean error, and its root-mean-square error in a change, were: density 1% low and 5% (45 cases); Young's modulus 18% low and 21% (29 cases); index 1% high and 3% (34 cases); dielectric constant κ 3% low and 37% (76 cases); Tauc gap 13% low and 23% (31 cases, and 1 with no value). Over amorphous materials of all sorts, they were 1% high and 2% for 50 bond lengths, and 1% high and 13% for 53 coordination numbers. No formation energy or thermal conductivity was compared.", "properties": {"density": {"bar": "met", "least_change_taken_as_resolved": "12%"}, "Young's modulus": {"bar": "missed, with an error in a change of 21% (23% among films), against a bar of 11% and 64% for predicting no change", "least_change_taken_as_resolved": "26%"}, "refractive index": {"bar": "missed, with an error in a change of 4.1% among films, against a bar of 3.5% and 19% for predicting no change", "least_change_taken_as_resolved": "7%"}, "dielectric constant κ": {"bar": "missed, with an error in a change of 37% (45% among films), against a bar of 15% and 90% for predicting no change", "least_change_taken_as_resolved": "57%"}, "mean bond length": {"bar": "missed, with an error in a change of 2.7% among films, against a bar of 2% and 22% for predicting no change", "least_change_taken_as_resolved": "4%"}, "mean coordination number": {"bar": "missed, with an error in a change of 13% (15% among films), against a bar of 10% and 69% for predicting no change", "least_change_taken_as_resolved": "17%"}}}, "atoms_in_the_cell": {"O": 64, "Si": 8, "Sn": 6, "W": 6, "Zn": 18}, "density_g_per_cm3": 5.767, "youngs_modulus_gpa": 96.111, "mean_coordination": 4.842, "mean_bond_length_angstrom": 1.933, "formation_energy_ev_per_atom": -2.1, "static_dielectric_constant": 13.581, "refractive_index": 1.956, "tauc_gap_ev": 3.984, "bulk_modulus_gpa": 74.986, "shear_modulus_gpa": 37.357, "electronic_dielectric_constant": 3.686, "hse06_gap_between_levels_at_gamma_ev": 3.909, "failures": [], "structure_from_the_learned_potential": {"cubic_cell_side_angstrom": 10.741, "positions_angstrom": {"O": [[5.499, 9.111, 3.249], [7.319, 0.573, 7.204], [2.106, 5.506, 4.879], [6.693, 2.827, 8.492], [1.201, 7.016, 1.031], [7.832, 7.656, 3.543], [1.628, 0.741, 7.167], [4.573, 1.933, 6.762], [6.049, 7.228, 1.603], [6.75, 1.629, 1.912], [9.371, 9.82, 5.566], [4.046, 7.29, 5.258], [4.222, 2.996, 1.828], [2.829, 5.25, 10.464], [8.677, 7.516, 6.499], [8.116, 5.342, 8.023], [0.858, 3.929, 9.139], [5.541, 4.92, 3.91], [10.457, 7.105, 9.135], [3.646, 10.435, 5.607], [8.392, 8.416, 0.741], [1.058, 0.015, 4.336], [2.225, 6.117, 7.815], [5.949, 9.912, 0.75], [4.474, 10.467, 8.722], [4.156, 0.609, 3.11], [2.242, 3.672, 6.914], [9.208, 3.62, 0.068], [3.472, 2.78, 4.379], [0.771, 9.315, 10.12], [7.829, 0.685, 10.403], [6.359, 0.783, 4.689], [10.414, 8.162, 3.016], [0.62, 10.251, 1.789], [7.972, 5.471, 5.221], [2.029, 1.918, 2.215], [4.278, 8.133, 7.629], [6.785, 3.379, 5.759], [1.249, 8.281, 4.975], [7.673, 3.81, 3.173], [8.926, 5.937, 1.454], [6.196, 6.562, 6.757], [6.039, 4.697, 0.384], [5.321, 1.566, 10.573], [1.309, 8.807, 7.559], [0.871, 4.394, 1.435], [9.749, 2.223, 2.434], [3.1, 2.501, 9.251], [0.558, 1.184, 10.347], [2.807, 0.033, 0.347], [2.782, 8.826, 2.734], [3.296, 5.795, 2.048], [6.008, 6.731, 9.707], [9.652, 9.576, 8.388], [3.932, 8.061, 10.689], [7.951, 10.181, 2.739], [10.354, 4.763, 3.877], [0.892, 2.614, 5.074], [6.077, 9.054, 5.865], [7.12, 9.002, 8.698], [8.836, 1.79, 5.183], [9.233, 2.587, 7.775], [10.574, 5.078, 6.607], [4.438, 4.622, 8.446]], "Si": [[1.199, 10.577, 0.309], [1.901, 5.616, 1.116], [5.169, 7.73, 6.315], [6.933, 4.451, 4.494], [3.448, 2.125, 2.923], [6.493, 0.738, 0.604], [0.203, 8.579, 8.777], [7.781, 6.172, 6.672]], "Sn": [[4.967, 1.711, 8.624], [8.035, 9.415, 6.978], [4.64, 6.207, 0.507], [2.781, 1.91, 5.99], [5.283, 8.666, 9.341], [9.437, 4.159, 2.084]], "W": [[0.712, 4.438, 5.231], [1.177, 9.171, 3.37], [7.2, 8.639, 2.243], [2.664, 4.577, 8.529], [5.079, 10.402, 4.45], [7.926, 2.177, 6.627]], "Zn": [[3.936, 9.502, 1.298], [7.432, 6.227, 0.365], [8.275, 2.454, 9.675], [3.345, 1.943, 0.373], [10.117, 5.3, 8.557], [0.337, 3.018, 0.168], [9.366, 8.058, 4.66], [3.888, 5.808, 3.946], [6.35, 4.807, 8.909], [8.487, 9.666, 9.996], [0.407, 10.159, 6.221], [3.042, 9.867, 7.555], [8.175, 1.344, 3.24], [2.263, 7.258, 6.244], [0.506, 1.568, 3.307], [10.137, 7.406, 1.132], [6.079, 3.491, 1.894], [1.196, 1.906, 8.641]]}}, "structure_relaxed_by_dft": {"cubic_cell_side_angstrom": 10.688, "positions_angstrom": {"O": [[5.487, 9.093, 3.221], [7.277, 0.599, 7.138], [2.099, 5.492, 4.871], [6.751, 2.811, 8.44], [1.242, 7.016, 0.996], [7.785, 7.624, 3.586], [1.542, 0.746, 7.179], [4.559, 1.987, 6.68], [6.029, 7.164, 1.633], [6.667, 1.603, 1.929], [9.291, 9.792, 5.488], [4.024, 7.288, 5.231], [4.152, 2.983, 1.796], [2.844, 5.211, 10.411], [8.685, 7.477, 6.495], [8.099, 5.263, 7.976], [0.857, 3.896, 9.119], [5.507, 4.843, 3.908], [10.332, 7.084, 9.153], [3.587, 10.414, 5.619], [8.338, 8.345, 0.712], [1.043, 10.669, 4.304], [2.174, 6.06, 7.793], [5.915, 9.841, 0.713], [4.472, 10.447, 8.637], [4.073, 0.601, 3.095], [2.184, 3.656, 6.847], [9.257, 3.663, 0.047], [3.345, 2.763, 4.338], [0.787, 9.268, 10.038], [7.831, 0.677, 10.391], [6.31, 0.798, 4.636], [10.333, 8.091, 2.922], [0.651, 10.172, 1.744], [7.959, 5.449, 5.182], [1.939, 1.904, 2.149], [4.258, 8.084, 7.63], [6.803, 3.369, 5.788], [1.123, 8.174, 4.928], [7.65, 3.754, 3.173], [8.884, 5.92, 1.484], [6.201, 6.551, 6.725], [6.019, 4.651, 0.357], [5.335, 1.573, 10.483], [1.297, 8.721, 7.499], [0.888, 4.405, 1.465], [9.685, 2.189, 2.389], [3.165, 2.566, 9.161], [0.534, 1.181, 10.238], [2.818, 0.041, 0.305], [2.798, 8.753, 2.773], [3.315, 5.78, 2.051], [6.023, 6.732, 9.665], [9.619, 9.559, 8.31], [3.907, 8.019, 10.641], [7.943, 10.132, 2.7], [10.318, 4.694, 3.885], [0.823, 2.546, 5.094], [6.028, 9.038, 5.841], [7.088, 9.002, 8.64], [8.814, 1.8, 5.2], [9.363, 2.421, 7.844], [10.486, 5.023, 6.613], [4.451, 4.664, 8.32]], "Si": [[1.206, 10.545, 0.256], [1.929, 5.608, 1.119], [5.139, 7.699, 6.309], [6.917, 4.408, 4.489], [3.356, 2.11, 2.88], [6.465, 0.724, 0.603], [0.192, 8.528, 8.72], [7.783, 6.135, 6.641]], "Sn": [[4.975, 1.735, 8.536], [7.982, 9.368, 6.907], [4.645, 6.179, 0.501], [2.737, 1.869, 5.984], [5.265, 8.67, 9.322], [9.418, 4.144, 2.083]], "W": [[0.73, 4.388, 5.26], [1.145, 9.094, 3.308], [7.182, 8.578, 2.25], [2.679, 4.516, 8.497], [5.024, 10.36, 4.437], [7.96, 2.197, 6.677]], "Zn": [[3.898, 9.446, 1.318], [7.435, 6.201, 0.337], [8.264, 2.45, 9.737], [3.35, 1.945, 0.299], [10.078, 5.24, 8.616], [0.471, 2.968, 0.238], [9.401, 7.974, 4.643], [3.874, 5.781, 3.953], [6.328, 4.797, 8.853], [8.474, 9.611, 9.94], [0.375, 10.124, 6.173], [2.975, 9.837, 7.569], [8.112, 1.34, 3.244], [2.215, 7.213, 6.21], [0.464, 1.559, 3.337], [10.105, 7.358, 1.008], [6.013, 3.477, 1.912], [0.608, 1.973, 8.388]]}}, "run_times": ["melt and quench on the learned potential PET-MAD-S 1.6 (with VASP's single points, to correct its pressure), 6 runs (99 to 102 atoms): 2,474 to 6,279 s each on 16 vCPUs (AMD EPYC).", "r²SCAN+rVV10 relaxation in VASP, 6 runs (99 to 102 atoms): 1,682 to 8,445 s each on 16 vCPUs (AMD EPYC, Intel Xeon).", "r²SCAN response to a field in VASP, 4 runs (99 to 102 atoms): 2,449 to 4,119 s each on 16 vCPUs (AMD EPYC, Intel Xeon).", "r²SCAN+rVV10 force constants in VASP, 4 runs (99 to 102 atoms): 1,853 to 2,140 s each on 16 vCPUs (AMD EPYC, Intel Xeon).", "r²SCAN+rVV10 elastic constants in VASP, 6 runs (99 to 102 atoms): 2,310 to 4,096 s each on 16 vCPUs (AMD EPYC, Intel Xeon).", "HSE06 levels in VASP, 4 runs (99 to 102 atoms): 252 to 373 s each on 16 vCPUs (AMD EPYC, Intel Xeon).", "r²SCAN optical spectrum in VASP, 4 runs (99 to 102 atoms): 1,080 to 2,328 s each on 16 vCPUs (AMD EPYC, Intel Xeon)."]}